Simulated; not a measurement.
{"formula": "InP", "space_group": "F-43m", "property": "point defect", "of": {"defect": "interstitial Mg"}, "method": {"name": "r²SCAN+rVV10 supercell at one k-point, searched from several starting structures in PBEsol, corrected for its size, and set against HSE06's band edges", "program": "VASP 6.6.1, with our DFT code for the band edges and the permittivity, and pydefect 0.10.1 for the correction", "known_error": "This sort of defect wasn't checked systematically, but donors' levels deeper than 0.1 eV were 0.4 eV from measured ones on average, and anion vacancies' 0.6 eV; formation energies were 0.5 eV off for Schottky and Frenkel pairs, nearly all in halides, and a like calculation of neutral oxygen vacancies was 0.8 eV off."}, "notes": ["Charges from +2 to 0 were calculated, in a supercell of 54 atoms whose images lie 12.5 Å apart. There, at one mean-value k-point, away from Γ, VASP relaxed eight defect structures with PBEsol, and then, with r²SCAN+rVV10, the best at each charge that the defect held. A relaxation stops, often at its first step in the second functional, once it is predicted to gain under 4 meV more in the first or 8 meV in the second, and that gain is counted. One that runs out of steps may have up to 50 meV left. The size correction (after Kumagai and Oba) uses a static permittivity of 12.5.", "Only its likeliest places were calculated, so a lower one may have been missed. Only the nearest neighbours are listed, so longer bonds may be left out."], "caution": "Some of these results are doubtful; see the notes after them.", "structure": {"cell": {"a": 5.886}, "sites": [["In", "4a", 0, 0, 0], ["P", "4c", 0.25, 0.25, 0.25]], "relaxed_in": "r²SCAN+rVV10", "starting_structure": "a measured one from the Crystallography Open Database"}, "values": {"stable_charges": null, "transition_levels": null, "formation_energy_with_fermi_level_at_valence_band_top_eV": null, "formation_energy_with_fermi_level_in_mid_gap_eV": null}, "ground_state": {"method": "r²SCAN+rVV10", "program": "our DFT code", "energy_above_hull_meV_per_atom": 0, "magnetic_order": "none"}, "notes_on_the_results": {"notes": ["The band edges are HSE06's, by our DFT code, 1.4 eV apart. Aligned by the mean electrostatic potential, HSE06's valence-band top lies 0.23 eV below r²SCAN+rVV10's, and its conduction-band bottom 0.12 eV above r²SCAN+rVV10's, whose gap is 1.06 eV with the supercell's settings. Unless it is said below, a deep level stays put while those edges move, so its depth changes by that edge's shift.", "The defect's levels aren't settled, since at a charge of 0 the whole cell rearranged. Started from the same rearrangement, the perfect supercell gains nothing that matters in PBEsol, so the rearrangement is the defect's own, and reaches too far for this cell.", "The study goes on without counting those runs of the defect, so none of the numbers below is settled. That leaves no calculated state at a charge of 0, though one there may be stable. It may lie far lower, so any formation energy below may be far too high, and any charge beyond those that were calculated is a guess. As the Fermi level rises through the gap, the defect's charge goes from +2 to +1, then 0. (+2/+1) is shallow: no deeper state of its electron was found, and a hydrogen-like model with a calculated band mass of 0.097 free-electron masses binds it by roughly 0.034 eV. (+1/0) isn't settled: at a charge of 0, a state that holds its electron may be missing. It isn't known whether the defect can turn negative.", "At a charge of +2, it has 4 P at 2.54 Å and 5 In at 3.08 Å.", "Formation energy, not settled: 1.06 eV with the Fermi level in mid-gap (−0.35 eV at the valence-band top and 2.44 eV or less at the conduction-band bottom), under the conditions of growth that favour the defect most, with a chemical potential, counted from the element at 0 K, of −0.88 eV for Mg, in equilibrium with elemental In and solid Mg₃P₂ from the Materials Project. Where the energy is below zero, the defect would form until it had moved the Fermi level.", "At a charge of 0 at least one starting structure didn't settle, or rearranged the whole cell, and is left out.", "These further numbers aren't settled. A state at a charge of 0 isn't counted, since the whole cell rearranged. If it is counted, then by r²SCAN+rVV10's own states, at +2 and 0, the uncounted state at a charge of 0 misses being stable by 1.38 eV.", "No functional gave this defect settled charges or levels, so there are none to compare.", "Across a series of dopants between the atoms in this crystal, r²SCAN+rVV10, HSE06 and DD-RSH-CAM agree on the trend of the levels that all three give as values. Among 13 dopants, 31 pairs of those levels have the same charges and lie at least 5% of the gap apart in some functional, and all three put 31 of these pairs in the same order. That leaves out any level that one of them doesn't settle, on which they may agree less. On whether a dopant can turn positive, negative, both or neither anywhere in the gap, they agree for 12 of the 13 whose stable charges all three give.", "The remaining notes are on the crystal's structure and ground state.", "At its size, the gap in r²SCAN+rVV10 is typically 20 to 40% too narrow, by our tests, and can be under half the real one."]}, "run_times": {"this_property": ["Our DFT code, r²SCAN single point, 2 runs (2 atoms): 2 s (6×6×6 k-mesh) and 3 s (9×9×9 k-mesh) on 4 vCPUs (Intel Xeon).", "Our DFT code, r²SCAN single point with band energies, 3 runs (2 atoms): from 4 s (7×7×7 k-mesh, bands at 4 k-points) to 7 s (6×6×6 k-mesh, bands at 45 k-points) on 4 vCPUs, summing to 17 s.", "Our DFT code, HSE06 single point with band energies (2 atoms, 7×7×7 k-mesh, bands at 2 k-points): 11 s on 16 vCPUs (AMD EPYC).", "Our DFT code, r²SCAN DFPT Γ-point phonons, permittivity and Born charges with their ground state (2 atoms, 432 k-points, 2,000-point k-mesh for the density and further k-points of its own for the field's response): 14 s on 4 vCPUs (AMD EPYC).", "pydefect, finite-size charge corrections, 9 runs: 1 to 2 s each on 4 vCPUs (AMD EPYC), summing to 16 s.", "Its runs, timed or not, include those on the perfect crystal, and any on an element, but not those behind its hull of competing phases."]}}